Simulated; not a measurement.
{"material": "amorphous As₄₂Ge₂₃Te₃₅", "nominal_atomic_percent": {"As": 42.0, "Ge": 23.0, "Te": 35.0}, "how_its_cells_were_made": "A learned potential (a NEP) cooled 6 melts of about 100 atoms (starting temperature 1200 K) at 0.7 K/ps, under 0.3 GPa, and another, PET-MAD, annealed them. VASP, in r²SCAN+rVV10 without spin, then relaxed each glass's atoms and volume at 0 K. The melts were cooled under a load, which was chosen to bring six trial glasses near their measured densities. So fast a quench leaves more disorder than a real glass has, and the composition may really crystallise or unmix.", "cell": "Number 3 of 6. One cell's values scatter about the glass's.", "atoms_in_the_cell": {"As": 42, "Ge": 23, "Te": 35}, "structure": {"method": "A learned potential's quench, last relaxed in r²SCAN+rVV10 by our DFT code.", "cubic_cell_side_angstrom": 14.423, "positions_angstrom": {"As": [[13.54, 12.73, 3.71], [11.87, 12.64, 0.07], [1.93, 5.29, 4.55], [8.14, 3.88, 13.3], [14.36, 1.97, 4.31], [13.45, 11.4, 12.96], [1.08, 6.78, 6.3], [12.05, 2.18, 7.96], [5.88, 4.31, 12.47], [11.22, 11.33, 6.69], [12.22, 11.75, 10.82], [3.3, 6.65, 7.45], [8.7, 11.89, 9.64], [7.33, 7.7, 13.49], [6.71, 5.5, 0.06], [0.28, 3.01, 11.18], [11.33, 4.42, 11.25], [0.2, 8.17, 9.48], [0.77, 11.06, 7.39], [8.23, 1.51, 9.38], [0.69, 10.57, 9.82], [9.94, 10.24, 4.83], [9.69, 7.02, 13.32], [4.32, 9.14, 0.39], [14.22, 4.76, 7.16], [11.99, 11.42, 2.28], [11.67, 13.32, 5.25], [10.05, 12.78, 11.6], [4.55, 1.68, 10.37], [10.67, 1.42, 3.17], [4.19, 9.76, 2.76], [10.57, 8.82, 11.89], [14.34, 5.76, 3.2], [10.06, 12.41, 3.52], [12.37, 6.14, 8.05], [7.39, 8.68, 1.36], [10.99, 3.85, 2.9], [9.05, 5.42, 11.57], [10.84, 2.01, 11.57], [5.24, 13.83, 11.14], [9.38, 5.02, 5.55], [12.99, 4.02, 4.37]], "Ge": [[5.68, 1.11, 3.9], [6.78, 8.29, 9.24], [13.65, 13.67, 10.15], [12.89, 1.61, 10.22], [6.7, 2.24, 7.59], [2.67, 7.93, 9.46], [4.75, 0.83, 0.21], [12.66, 9.08, 13.11], [1.13, 8.46, 0.99], [7.63, 6.59, 4.69], [11.45, 1.88, 13.96], [3.64, 6.97, 3.6], [6.13, 6.13, 10.7], [4.15, 12.24, 2.65], [7.06, 13.74, 9.46], [8.87, 5.32, 7.92], [9.27, 10.7, 12.72], [4.58, 1.08, 8.01], [3.29, 0.94, 4.6], [10.95, 4.25, 8.81], [2.23, 1.46, 11.26], [6.83, 8.16, 6.55], [12.99, 0.57, 2.88]], "Te": [[9.53, 0.78, 0.95], [3.35, 10.44, 9.65], [2.01, 2.28, 2.72], [5.59, 5.1, 4.11], [12.95, 8.09, 1.06], [8.64, 10.95, 0.81], [14.23, 13.52, 7.59], [11.64, 4.27, 0.4], [4.25, 8.64, 6.05], [5.52, 13.15, 7.4], [11.28, 6.84, 5.7], [7.49, 10.59, 5.71], [9.12, 7.13, 2.56], [13.57, 0.33, 0.25], [2.66, 2.22, 6.78], [7.09, 10.49, 11.25], [6.77, 0.06, 13.12], [5.55, 2.74, 1.84], [3.62, 6.56, 11.43], [7.76, 1.97, 5.23], [0.67, 4.66, 0.94], [6.54, 13.28, 2.94], [1.39, 13.49, 11.64], [3.05, 13.31, 0.55], [2.84, 12.81, 4.87], [6.28, 4.83, 8.18], [14.18, 7.32, 11.92], [10.13, 0.39, 7.98], [13.21, 9.73, 6.2], [2.18, 10.12, 13.73], [1.25, 4.64, 9.38], [9.36, 7.69, 8.98], [1.62, 9.59, 3.31], [2.97, 2.48, 13.54], [2.94, 6.49, 0.78]]}}, "density": {"method": "The volume that VASP's r²SCAN+rVV10 gave after the learned potential's quench.", "known_error": "It was about 4% under the measured density in 32 chalcogenide glasses and films.", "g_per_cm3": 5.14}, "thermal_conductivity": {"method": "Calculated by the harmonic theory of Allen and Feldman, in r²SCAN+rVV10 without spin, by our plane-wave PAW DFT code. That relaxed the cell's atoms again at its volume, to 0.003 eV/Å, and found its force constants by perturbation theory, at 300 eV and Γ. They were interpolated to 4×4×4 wavevectors. The long-ranged forces of the Born charges are left out in this cell, where the filled and empty levels at that k-point, which may be a defect's, lie within 0.5 eV, and the levels there are smeared by 0.05 eV. A mode's diffusivity sums its couplings to the others by the heat flux, and we gave that sum's delta function a Gaussian's standard deviation of 0.38 meV, which is four spacings of the lower half of the modes. The modes have Bose–Einstein statistics, and the structure is frozen at every temperature. Anharmonicity, the long free paths of sound waves, any electrons' heat and a film's interfaces are left out.", "known_error": "It usually reads low, and it failed its check on changes. For about 35 chalcogenide glasses and films at room temperature, it gave a median of about 0.75 of the measured value, and 0.6 to 1.15 for eight in ten. Most bulk selenides read about 0.7, as did Ge₂Sb₂Te₅, the best-measured film, while one laboratory's films and two Te-rich glasses mostly read high. It followed the changes among bulk Ge–Ga–Se glasses, but among like tellurides it did worse than assuming none. Other temperatures are unchecked, and many such glasses soften or crystallise below 600 K.", "at_300_k_w_per_m_k": 0.147, "along_x_y_and_z_at_300_k_w_per_m_k": [0.146, 0.14, 0.154], "by_temperature_w_per_m_k": {"100 K": 0.134, "150 K": 0.141, "200 K": 0.144, "250 K": 0.146, "300 K": 0.147, "400 K": 0.148, "500 K": 0.148, "600 K": 0.148}}, "run_times": ["r²SCAN+rVV10 relaxation, perturbation theory and Allen–Feldman sums in our DFT code (100 atoms): 950 s on 16 vCPUs (AMD EPYC)."]}